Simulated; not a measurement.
{"formula": "K4Hf5O12", "space_group": "P-3m1", "property": "electronic permittivity and Born charges", "method": {"name": "HSE06 perturbation theory, with the ions held, on the structure from r²SCAN", "program": "dft", "known_error": "In our tests of HSE06 on 19 crystals without moments, the electronic permittivity was typically 2% from the measured one, and at worst 35% too low."}, "notes": ["Those differ slightly, which adds to the error of any difference between the runs, and can by itself fail a check.", "The indices and the reflectance, at normal incidence, hold well below the gap and above the vibrations, and the polarisability is by Clausius and Mossotti's relation. A single permittivity is a mean over directions, and the single index and the reflectance follow from the mean electronic permittivity. The principal indices are listed lowest first, and the birefringence is their spread.", "Tensors have x along a and y in the plane of a and b, and a Born tensor is that of the atom at its site's listed position, with a row for each direction of the field. An element's sites are numbered in the structure's order.", "The structure's stability wasn't tested in HSE06.", "The values leave out spin–orbit coupling.", "The remaining notes are on the crystal's structure and ground state.", "The gap in r²SCAN is typically 20 to 30% too narrow, by our tests."], "caution": "Some of these results are doubtful; see the notes after them.", "structure": {"cell": {"a": 5.786, "c": 10.372}, "sites": [["K", "2c", 0, 0, 0.3221], ["K", "2d", "1/3", "2/3", 0.1126], ["Hf", "1a", 0, 0, 0], ["Hf", "2d", "1/3", "2/3", 0.4762], ["Hf", "2d", "1/3", "2/3", 0.7835], ["O", "6i", 0.1651, 0.8349, 0.8787], ["O", "6i", 0.4904, 0.5096, 0.6227]], "relaxed_in": "r²SCAN", "starting_structure": "a calculated one from the Materials Project"}, "values": {"electronic_permittivity": 3.49, "refractive_index": 1.87, "principal_refractive_indices": [1.859, 1.872, 1.872], "birefringence": 0.013, "reflectance_below_the_gap": 0.092, "electronic_polarisability_Å3_per_formula_unit": 32.5, "electronic_permittivity_tensor": [[3.5, 0, 0], [0, 3.5, 0], [0, 0, 3.46]], "born_charges_e": [{"site": "K1", "mean": 1.17, "tensor": [[1.21, 0, 0], [0, 1.21, 0], [0, 0, 1.1]]}, {"site": "K2", "mean": 1.18, "tensor": [[1.19, 0, 0], [0, 1.19, 0], [0, 0, 1.16]]}, {"site": "Hf1", "mean": 6.01, "tensor": [[5.96, 0, 0], [0, 5.96, 0], [0, 0, 6.11]]}, {"site": "Hf2", "mean": 4.25, "tensor": [[4.38, 0, 0], [0, 4.38, 0], [0, 0, 3.98]]}, {"site": "Hf3", "mean": 5.1, "tensor": [[5.02, 0, 0], [0, 5.02, 0], [0, 0, 5.26]]}, {"site": "O1", "mean": -2.56, "tensor": [[-3.25, 1.05, 1.3], [1.05, -2.03, -0.75], [1.18, -0.68, -2.41]]}, {"site": "O2", "mean": -2.34, "tensor": [[-2.85, 0.98, 0.56], [0.98, -1.73, -0.33], [0.47, -0.27, -2.44]]}]}, "ground_state": {"method": "r²SCAN", "program": "dft", "energy_above_hull_meV_per_atom": 0, "magnetic_order": "none"}, "notes_on_the_results": {"notes": ["The field's k-mesh was a little too coarse. So HSE06's response is corrected by two thirds of the change that r²SCAN shows from that mesh to a converged one, since HSE06's electronic permittivity changed by about that share in our tests. Uncorrected, the mean electronic permittivity is 3.45."]}, "run_times": {"this_property": ["HSE06 single point (21 atoms, 9 k-points): 11 s on 16 vCPUs (AMD EPYC).", "HSE06 DFPT permittivity and Born charges with their ground state (21 atoms, 9 k-points): 5.9 min on 16 vCPUs (AMD EPYC).", "r²SCAN DFPT permittivity and Born charges with their ground state (21 atoms, 9 k-points): 86 s on 4 vCPUs (AMD EPYC).", "r²SCAN DFPT permittivity and Born charges with their ground state (21 atoms, 36 k-points, further k-points of its own for the field's response): 34 s on 4 vCPUs (AMD EPYC 9R45).", "Together these used 1.8 vCPU-hours."]}}